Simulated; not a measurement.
{"formula": "CsTl3Br4", "space_group": "Cmmm", "property": "band gap", "method": {"name": "HSE06, without phonons or spin–orbit coupling, but for the values that name the coupling", "program": "dft", "known_error": "In our tests on ten halides of Tl or Pb, HSE06 without spin–orbit coupling missed the measured gap by 0.3 eV on average, either way."}, "notes": ["The change that spin–orbit coupling makes to the gap is from HSE06 made self-consistent with it.", "In our tests on five halides of Tl or Pb, HSE06's gap with the coupling was 0.4 to 1.0 eV narrower than the measured one.", "Coordinates of k are in the reciprocal axes of the conventional cell."], "structure": {"cell": {"a": 9.566, "b": 13.51, "c": 4.775}, "sites": [["Cs", "2a", 0, 0, 0], ["Tl", "2b", 0.5, 0, 0], ["Tl", "4f", 0.25, 0.25, 0.5], ["Br", "4h", 0.2655, 0, 0.5], ["Br", "4i", 0, 0.2572, 0]], "relaxed_in": "r²SCAN+rVV10", "starting_structure": "a calculated one from the Alexandria database"}, "values": {"band_gap_eV": 3.3, "gap_type": "direct", "valence_top_at": "zone-boundary point k = (0, 1, 0.5)", "conduction_bottom_at": "zone-boundary point k = (0, 1, 0.5)", "least_direct_gap_eV": 3.3, "band_gap_with_spin_orbit_eV": 2.94, "least_direct_gap_with_spin_orbit_eV": 2.94}, "ground_state": {"method": "r²SCAN+rVV10", "program": "dft", "energy_above_hull_meV_per_atom": 49, "band_gap_eV": 2.85, "band_gap_with_spin_orbit_eV": 2.49, "magnetic_order": "none"}, "notes_on_the_results": {"notes": ["The valence bands are as high at Γ, to within 0.01 eV."]}, "run_times": {"this_property": ["HSE06 single point with band energies, 2 runs (8 atoms): 9 s (12 k-points, bands at 1 k-point) and 25 s (45 k-points, bands at 6 k-points) on 16 vCPUs.", "HSE06+SOC single point with band energies (8 atoms, 12 k-points, bands at 1 k-point): 46 s on 16 vCPUs (Intel Xeon).", "Together these used 21 vCPU-minutes."]}}